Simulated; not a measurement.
{"title": "Ligand's substitution by a radical, on AlN(10-10), with one NH₂ on each top Al and one H on each top N: first AlMe₃ monomer binds at N–H and loses Me as CH₄; and in this step the radical NH₂ replaces the grafted group's Me, which leaves as a radical", "sort": "ligand's substitution by a radical", "process": "Steps of this sort occur in a plasma's half-cycle of atomic layer deposition. These molecules and this surface are one of many combinations that were calculated for comparison, and need not be a working process.", "equation": "N–AlMe₂* + NH₂ → N–AlMe(NH₂)* + Me", "notation": "A star marks what is bound to the surface. The atoms before a grafted atom count the surface's hydrogens that its ligands have taken, and it may be bonded to more. Me is methyl.", "surface": "AlN(10-10), with one NH₂ on each top Al and one H on each top N, carrying the product of N–H* + AlMe₃ → N–AlMe₂* + CH₄. Its Al atom is bonded to one N and one NH₂ of the face's own", "molecules": ["AlMe₃, trimethylaluminium (TMA)", "NH₂, amino radical"], "series": [{"series": "on AlN(10-10), with one NH₂ on each top Al and one H on each top N: first AlL₃ binds at N–H and loses L as HL; and in this step the radical NH₂ replaces the grafted group's L, which leaves as a radical", "what_changes": "the ligand L", "here": "Me"}, {"series": "on AlN(10-10), with one NH₂ on each top Al and one H on each top N: first a precursor of Al binds at N–H and loses Me as CH₄; and in this step the radical NH₂ replaces the grafted group's Me, which leaves as a radical", "what_changes": "the rest of the precursor", "here": "AlMe₃ monomer"}, {"series": "on AlN(10-10), with one NH₂ on each top Al and one H on each top N: first AlMe₃ monomer binds at N–H and loses Me as CH₄; and in this step the radical R replaces the grafted group's Me, which leaves as a radical", "what_changes": "the radical R", "here": "NH₂"}], "method": {"slab": "The slab was cut from the bulk crystal, with 4 bilayers and the same ending on its back. That and the lowest 2 bilayers are held. The best arrangements from annealing with the learned potential PET-MAD-S were at most 0.01 eV lower in DFT. The cell has r²SCAN+rVV10's own lattice constants. For this record DFT relaxed all but the 72 held atoms of the slab's 152 (Al₄₉C₂H₄₁N₆₀), in a periodic cell of 10.56 by 9.95 Å at 118° (0.93 nm²) that is 30 Å high.", "dft": "Plane-wave PAW DFT in our DFT code, with a cutoff of 510 eV (around which the plane waves fade out), the Γ point alone, Gaussian smearing of 0.01 eV and a dipole correction. Each gas is one molecule in a box, at the same cutoff. Structures were converged on r²SCAN+rVV10's own forces, to 0.03 eV/Å unless a doubt says otherwise, by our optimiser, in which a learned potential only chooses the next point. Each energy is then a single point with a search for lower electronic states, magnetic ones included. The values in HSE06-D3(BJ), rev-vdW-DF2, RPBE and ωB97M-V are such single points on r²SCAN+rVV10's structures, and not those methods' own minima or saddles. RPBE has no dispersion term, so can put a state that dispersion binds, as it does a large adsorbed molecule, far too high.", "search": "The radical was set down by rule at the 2 most open sites, and the path was sought in DFT from there. A wider search, with a learned potential, gave no path that DFT followed without other bonds changing. Each saddle has a negative curvature in DFT, and was followed down on both sides. Another path, or another reaction altogether, may exist.", "zero_point_terms": "They are harmonic, from the vibrations of 16 atoms at and around the reacting bonds, with all the others held. Each is for r²SCAN+rVV10's own states, and needn't suit a method whose value is between others."}, "known_errors": ["This sort of step hasn't been checked against measurements. Where 17 of our saddles' energies from the gas were set against experiments, mostly for small molecules on silicon and metals, r²SCAN+rVV10 was off by 0.38 eV on average (70% of their mean size), and too low in 16. On the same structures the error was 0.30 eV (55%) in rev-vdW-DF2, 0.28 eV (51%) in RPBE.", "On our structures, mostly of non-metals, VASP's single points repeated 133 of r²SCAN+rVV10's barriers to 0.008 eV on average (1% of their mean size), and 159 reaction energies to 0.012 eV (1%). A finer k-mesh moved such values by under 0.01 eV on average (under 1%), and by 0.17 eV at most.", "Energies are electronic ones, extrapolated to no smearing, with no zero-point, thermal or entropy terms and no spin–orbit coupling. They hold for this slab and coverage, and the slab's size wasn't varied for this case."], "reacting_bonds": {"site_and_mechanism": "at the grafted Al", "bonds_to_form": ["Al144–N153"], "bonds_to_break": ["Al144–C145"]}, "outcome": "One saddle was found on the path.", "values": [{"quantity": "barrier", "definition": "The energy of the saddle less that of the path's start.", "eV": {"r²SCAN+rVV10": 0.94, "HSE06-D3(BJ)": 1.04, "rev-vdW-DF2": 0.83, "RPBE": 0.94, "ωB97M-V": 1.07}, "agreement": "The slab's 4 methods with dispersion span 0.24 eV, or 26% of r²SCAN+rVV10's value.", "zero_point_term_to_add_eV": {"r²SCAN+rVV10": 0.04}}, {"quantity": "saddle's energy from the gas", "definition": "The energy of the saddle less that of the reactants apart. It's negative where the saddle lies below the gas's level.", "eV": {"r²SCAN+rVV10": 0.57, "HSE06-D3(BJ)": 0.69, "rev-vdW-DF2": 0.45, "RPBE": 0.95, "ωB97M-V": 0.74}, "agreement": "The slab's 4 methods with dispersion agree on the sign, and span 0.29 eV, or 51% of r²SCAN+rVV10's value. RPBE, without dispersion, has the same sign as r²SCAN+rVV10.", "zero_point_term_to_add_eV": {"r²SCAN+rVV10": 0.12}}, {"quantity": "reverse barrier", "definition": "The energy of the saddle less that of the path's end.", "eV": {"r²SCAN+rVV10": 2.06, "HSE06-D3(BJ)": 2.12, "rev-vdW-DF2": 1.89, "RPBE": 2.03, "ωB97M-V": 2.16}, "agreement": "The slab's 4 methods with dispersion span 0.27 eV, or 13% of r²SCAN+rVV10's value.", "zero_point_term_to_add_eV": {"r²SCAN+rVV10": 0.04}}, {"quantity": "adsorption energy", "definition": "The energy of the path's start less that of the reactants apart. It's negative where the gas binds, before it reacts. That state is only where the aimed path led.", "eV": {"r²SCAN+rVV10": -0.37, "HSE06-D3(BJ)": -0.35, "rev-vdW-DF2": -0.37, "RPBE": 0.01, "ωB97M-V": -0.33}, "agreement": "The slab's 4 methods with dispersion agree on the sign, and span 0.04 eV, or 11% of r²SCAN+rVV10's value.", "zero_point_term_to_add_eV": {"r²SCAN+rVV10": 0.09}}, {"quantity": "reaction energy", "definition": "The energy of the products apart less that of the reactants apart. It's negative where the step releases energy. The surface after was relaxed from this path's end, and may not be in its lowest form.", "eV": {"r²SCAN+rVV10": -1.29, "HSE06-D3(BJ)": -1.21, "rev-vdW-DF2": -1.25, "RPBE": -1.16, "ωB97M-V": -1.21}, "agreement": "The slab's 4 methods with dispersion agree on the sign, and span 0.08 eV, or 6% of r²SCAN+rVV10's value. RPBE, without dispersion, has the same sign as r²SCAN+rVV10.", "zero_point_term_to_add_eV": {"r²SCAN+rVV10": 0.03}}, {"quantity": "reaction energy before anything leaves", "definition": "The energy of the path's end less that of the reactants apart.", "eV": {"r²SCAN+rVV10": -1.49, "HSE06-D3(BJ)": -1.43, "rev-vdW-DF2": -1.44, "RPBE": -1.08, "ωB97M-V": -1.42}, "agreement": "The slab's 4 methods with dispersion agree on the sign, and span 0.07 eV, or 5% of r²SCAN+rVV10's value. RPBE, without dispersion, has the same sign as r²SCAN+rVV10.", "zero_point_term_to_add_eV": {"r²SCAN+rVV10": 0.08}}, {"quantity": "desorption energy of what leaves", "definition": "The energy of the products apart less that of the path's end. It includes the surface's relaxation afterwards, and no barrier to it was searched for.", "eV": {"r²SCAN+rVV10": 0.21, "HSE06-D3(BJ)": 0.22, "rev-vdW-DF2": 0.19, "RPBE": -0.08, "ωB97M-V": 0.21}, "agreement": "The slab's 4 methods with dispersion agree on the sign, and span 0.03 eV, or 14% of r²SCAN+rVV10's value. RPBE, without dispersion, has the opposite sign to r²SCAN+rVV10.", "zero_point_term_to_add_eV": {"r²SCAN+rVV10": -0.05}}], "rate_constants": {"about": "log₁₀ of rates in s⁻¹ over one saddle at one site, by harmonic transition-state theory. Each takes its method's energies, and r²SCAN+rVV10's quantum vibrations of the atoms that the zero-point terms cover, with those under 50 cm⁻¹ raised to that. The spread is that of the methods with dispersion. It isn't the whole error, since tunnelling, other paths, anharmonic motion and the other atoms' entropy are left out. None is given where a barrier is too low for the theory, or from a molecule that the method binds by under 3kT. They haven't been checked against measurements, and aren't rates of growth or etching.", "tables": [{"of": "From the gas over the saddle. It's for a free site and an ideal gas at 1 Torr, and holds while adsorbed molecules mostly desorb again. None is given where they would mostly fill the site.", "rates": [{"celsius": 100, "log10_per_second": {"r²SCAN+rVV10": -6.7, "HSE06-D3(BJ)": -8.4, "rev-vdW-DF2": -5.1, "RPBE": -11.8, "ωB97M-V": -9.0}, "spread_in_decades": 3.9}, {"celsius": 200, "log10_per_second": {"r²SCAN+rVV10": -4.7, "HSE06-D3(BJ)": -6.0, "rev-vdW-DF2": -3.5, "RPBE": -8.8, "ωB97M-V": -6.5}, "spread_in_decades": 3.0}, {"celsius": 300, "log10_per_second": {"r²SCAN+rVV10": -3.4, "HSE06-D3(BJ)": -4.5, "rev-vdW-DF2": -2.4, "RPBE": -6.8, "ωB97M-V": -4.9}, "spread_in_decades": 2.5}, {"celsius": 400, "log10_per_second": {"r²SCAN+rVV10": -2.5, "HSE06-D3(BJ)": -3.4, "rev-vdW-DF2": -1.6, "RPBE": -5.3, "ωB97M-V": -3.7}, "spread_in_decades": 2.1}]}, {"of": "From the path's start over the saddle. The molecule can desorb instead, so this doesn't rank gases by how readily they react.", "rates": [{"celsius": 100, "log10_per_second": {"r²SCAN+rVV10": -1.0, "HSE06-D3(BJ)": -2.3, "rev-vdW-DF2": 0.6, "RPBE": null, "ωB97M-V": -2.7}, "spread_in_decades": 3.3}, {"celsius": 200, "log10_per_second": {"r²SCAN+rVV10": 1.8, "HSE06-D3(BJ)": 0.7, "rev-vdW-DF2": 3.1, "RPBE": null, "ωB97M-V": 0.5}, "spread_in_decades": 2.6}, {"celsius": 300, "log10_per_second": {"r²SCAN+rVV10": 3.6, "HSE06-D3(BJ)": 2.7, "rev-vdW-DF2": 4.7, "RPBE": null, "ωB97M-V": 2.5}, "spread_in_decades": 2.2}, {"celsius": 400, "log10_per_second": {"r²SCAN+rVV10": 4.9, "HSE06-D3(BJ)": 4.2, "rev-vdW-DF2": 5.8, "RPBE": null, "ωB97M-V": 4.0}, "spread_in_decades": 1.8}]}, {"of": "Backwards from the path's end over the saddle. The molecule can desorb instead, so this doesn't rank gases by how readily they react.", "rates": [{"celsius": 100, "log10_per_second": {"r²SCAN+rVV10": -16.8, "HSE06-D3(BJ)": -17.5, "rev-vdW-DF2": -14.4, "RPBE": null, "ωB97M-V": -18.0}, "spread_in_decades": 3.6}, {"celsius": 200, "log10_per_second": {"r²SCAN+rVV10": -10.8, "HSE06-D3(BJ)": -11.4, "rev-vdW-DF2": -9.0, "RPBE": null, "ωB97M-V": -11.8}, "spread_in_decades": 2.8}, {"celsius": 300, "log10_per_second": {"r²SCAN+rVV10": -6.9, "HSE06-D3(BJ)": -7.4, "rev-vdW-DF2": null, "RPBE": null, "ωB97M-V": -7.7}}]}]}, "notes": ["Where two minima follow each other on the path, the saddle between them wasn't located. They can differ in conformation or in bonding.", "A separate search over sites and conformers found no product of this equation alone that lies more than 0.05 eV below this path's."], "states": {"about": "All of these are r²SCAN+rVV10's, unless a key names another method. An atom's number is its place in the cell, and a bonded neighbour is any atom within about 1.3 times the sum of the covalent radii, which at a saddle can be a mere contact. Energies count from the surface before the step, with any arriving gas far away. An imaginary wavenumber is from DFT's curvature along a direction that the optimiser's model gave, so its size is a lower limit. Stiff vibrations are the harmonic ones above 1300 cm⁻¹, of the atoms around the reacting bonds alone. Atoms' moments are Hirshfeld's. A slab's gap and edges are those of the whole thin slab at its k-points, surface states and underside included, so they aren't the material's own. Where a molecule has no bound empty level, its LUMO is a state of its box. The dipole is the whole cell's, and is positive where its positive end is on top.", "in_order": [{"state": "the surface before the step", "is": "a minimum", "lengths_Å": {"Al144–C145": 2.0}, "bonded_neighbours_Å": {"Al144": "N94 1.94, N103 1.95, C149 2.00, C145 2.00", "C145": "H146 1.09, H148 1.10, H147 1.10, Al144 2.00"}, "bader_charges_e": {"Al144": 2.44, "C145": -0.68}, "gap_eV": {"r²SCAN+rVV10": 4.18, "HSE06-D3(BJ)": 4.95}, "band_edges_from_the_vacuum_eV": {"r²SCAN+rVV10": {"highest_filled": -5.53, "lowest_empty": -1.35}, "HSE06-D3(BJ)": {"highest_filled": -6.18, "lowest_empty": -1.23}}, "dipole_e_Å": -0.13}, {"state": "the arriving gas", "is": "a molecule of NH₂", "stiff_vibrations_per_cm": [1533, 3361, 3453], "bonded_neighbours_Å": {"N153": "H154 1.03, H155 1.03"}, "bader_charges_e": {"N153": -0.67}, "moments_muB": {"molecule": 1.0, "N153": 0.9}, "homo_lumo_gap_eV": {"r²SCAN+rVV10": 3.94, "HSE06-D3(BJ)": 5.17}}, {"state": "the path's start", "is": "a minimum", "energy_eV": -0.37, "lengths_Å": {"Al144–N153": 4.97, "Al144–C145": 2.0}, "bonded_neighbours_Å": {"Al144": "N94 1.95, N103 1.95, C149 2.00, C145 2.00", "C145": "H146 1.09, H148 1.10, H147 1.10, Al144 2.00", "N153": "H154 1.02, H155 1.03"}, "bader_charges_e": {"Al144": 2.44, "C145": -0.69, "N153": -0.78, "sum over the atoms from the gas": -0.05}, "moments_muB": {"cell": 1.0, "N153": 0.85}, "gap_eV": {"r²SCAN+rVV10": 1.76, "HSE06-D3(BJ)": 2.86}, "dipole_e_Å": -0.12}, {"state": "intermediate 1", "is": "a minimum", "energy_eV": -0.36, "lengths_Å": {"Al144–N153": 5.67, "Al144–C145": 2.0}}, {"state": "the saddle", "is": "a saddle", "energy_eV": 0.57, "lengths_Å": {"Al144–N153": 1.9, "Al144–C145": 2.81}, "angles_deg": {"C145–Al144–N153": 60}, "imaginary_wavenumber_per_cm": 194, "bonded_neighbours_Å": {"Al144": "N153 1.90, N103 1.93, N94 2.11, C149 1.99", "C145": "H146 1.07, H148 1.08, H147 1.08", "N153": "H155 1.01, H154 1.01, Al144 1.90"}, "bader_charges_e": {"Al144": 2.45, "C145": -0.2, "N153": -1.33}, "moments_muB": {"cell": 1.0, "C145": 0.53, "N153": 0.29}, "gap_eV": {"r²SCAN+rVV10": 2.18, "HSE06-D3(BJ)": 2.97}, "dipole_e_Å": -0.02}, {"state": "the path's end", "is": "a minimum", "energy_eV": -1.49, "lengths_Å": {"Al144–N153": 1.84, "Al144–C145": 5.5}, "bonded_neighbours_Å": {"Al144": "N153 1.84, N94 1.92, N103 1.94, C149 1.99", "C145": "H147 1.08, H148 1.08, H146 1.08", "N153": "H154 1.01, H155 1.02, Al144 1.84"}, "bader_charges_e": {"Al144": 2.48, "C145": -0.13, "N153": -1.54}, "moments_muB": {"cell": 1.0, "C145": 0.77}, "gap_eV": {"r²SCAN+rVV10": 2.95, "HSE06-D3(BJ)": 3.8}, "dipole_e_Å": -0.04}, {"state": "the surface after the step", "is": "a minimum", "lengths_Å": {"Al144–N153": 1.84}, "bonded_neighbours_Å": {"Al144": "N153 1.84, N94 1.93, N103 1.94, C149 1.99", "N153": "H154 1.01, H155 1.02, Al144 1.84"}, "bader_charges_e": {"Al144": 2.48, "N153": -1.54}, "gap_eV": {"r²SCAN+rVV10": 4.16, "HSE06-D3(BJ)": 4.94}, "band_edges_from_the_vacuum_eV": {"r²SCAN+rVV10": {"highest_filled": -5.33, "lowest_empty": -1.17}, "HSE06-D3(BJ)": {"highest_filled": -5.99, "lowest_empty": -1.05}}, "dipole_e_Å": -0.03}, {"state": "the leaving gas", "is": "a molecule of CH₃", "stiff_vibrations_per_cm": [1401, 1402, 3115, 3294, 3295], "bonded_neighbours_Å": {"C145": "H147 1.08, H148 1.08, H146 1.08"}, "bader_charges_e": {"C145": -0.1}, "moments_muB": {"molecule": 1.0, "C145": 0.82}, "homo_lumo_gap_eV": {"r²SCAN+rVV10": 3.84, "HSE06-D3(BJ)": 4.4}}]}, "structures": {"about": "Positions in Å of the reacting groups and the atoms that hold them, with the vacuum along +z. The slab is periodic in its plane, so two bonded atoms may be printed a cell apart. The minima and saddles are r²SCAN+rVV10's.", "the path's start": "N94 2.04 6.07 17.59; N103 0.91 8.29 19.27; Al144 1.81 6.57 19.45; C145 0.68 5.43 20.64; H146 -0.09 4.76 20.26; H147 0.19 6.11 21.35; H148 1.32 4.80 21.28; C149 3.40 6.95 20.61; N153 -1.78 9.77 20.71; H154 -2.37 9.99 21.52; H155 -1.61 10.69 20.27", "the saddle": "N94 2.01 6.09 17.73; N103 1.01 8.49 19.21; Al144 1.86 6.83 19.70; C145 0.40 4.62 20.64; H146 0.66 4.28 19.65; H147 -0.66 4.75 20.84; H148 0.97 4.18 21.45; C149 3.64 6.95 20.57; N153 0.98 6.93 21.38; H154 -0.02 7.05 21.52; H155 1.32 6.40 22.16", "the path's end": "N94 2.05 6.06 17.57; N103 0.90 8.25 19.27; Al144 1.80 6.54 19.41; C145 -2.32 3.65 21.64; H146 -1.64 4.27 21.07; H147 -3.38 3.78 21.53; H148 -1.93 2.93 22.34; C149 3.32 6.88 20.65; N153 0.54 5.43 20.19; H154 0.42 5.57 21.19; H155 0.55 4.43 20.03"}, "run_times": ["search for the lowest product with the learned potential PET-MAD and D3(BJ), 2 runs (155 to 157 atoms): 389 to 572 s each on 16 vCPUs (AMD EPYC).", "first guesses at the step's saddles with the learned potential PET-MAD and D3(BJ) (157 atoms): 606 s on 16 vCPUs (AMD EPYC).", "relaxations with a learned potential, and not DFT (152 atoms): 60 s on one shared H100.", "checks of the proposed structures with the learned potential PET-MAD and D3(BJ) (157 atoms): 57 s on 8 vCPUs (AMD EPYC).", "r²SCAN+rVV10 relaxation in our DFT code, with the learned potential PET-MAD choosing the steps, 14 runs (144 to 152 atoms): 24 to 440 s each on 16 vCPUs (AMD EPYC, Intel Xeon).", "r²SCAN+rVV10 single point in our DFT code, with a search for lower electronic states, 18 runs (144 to 155 atoms): 31 to 257 s each on 16 vCPUs (AMD EPYC, AMD EPYC 9755, Intel Xeon, Intel Xeon 6975P-C).", "r²SCAN+rVV10 relaxation of a molecule in our DFT code, with the learned potential PET-MAD choosing the steps, 3 runs (3 to 13 atoms): 20 to 33 s each on 8 vCPUs (AMD EPYC).", "r²SCAN+rVV10 single point of a molecule in our DFT code, with a search for lower electronic states, 3 runs (3 to 13 atoms): 23 to 54 s each on 8 vCPUs (AMD EPYC, Intel Xeon).", "search for the step's paths with the learned potential PET-MAD and D3(BJ) (155 atoms): 11,670 s on 16 vCPUs (AMD EPYC).", "rev-vdW-DF2 single point of a molecule in our DFT code, with a search for lower electronic states, 2 runs (3 to 4 atoms): 13 to 51 s each on 8 vCPUs (AMD EPYC, Intel Xeon).", "RPBE single point of a molecule in our DFT code, with a search for lower electronic states, 2 runs (3 to 4 atoms): 11 to 37 s each on 8 vCPUs (AMD EPYC, Intel Xeon).", "HSE06-D3(BJ) single point of a molecule in our DFT code, with a search for lower electronic states, 2 runs (3 to 4 atoms): 11 to 32 s each on 8 vCPUs (AMD EPYC, Intel Xeon).", "ωB97M-V single point of a molecule in our DFT code, with a search for lower electronic states, 2 runs (3 to 4 atoms): 102 to 111 s each on 8 vCPUs (Intel Xeon).", "rev-vdW-DF2 single point in our DFT code, with a search for lower electronic states, 3 runs (151 to 152 atoms): 28 to 37 s each on 16 vCPUs (AMD EPYC).", "RPBE single point in our DFT code, with a search for lower electronic states, 3 runs (151 to 152 atoms): 15 to 24 s each on 16 vCPUs (AMD EPYC).", "HSE06-D3(BJ) single point in our DFT code, with a search for lower electronic states, 2 runs (151 to 152 atoms): 28 to 29 s each on one H100.", "ωB97M-V single point in our DFT code, with a search for lower electronic states, 2 runs (151 to 152 atoms): 22 to 31 s each on one H100.", "r²SCAN+rVV10 force constants by finite differences in our DFT code, 7 runs (151 to 155 atoms): 410 to 1,504 s each on 16 vCPUs (AMD EPYC, Intel Xeon, Intel Xeon 6975P-C).", "r²SCAN+rVV10 force constants by finite differences in our DFT code, 2 runs (3 to 4 atoms): 62 to 307 s each on 8 vCPUs (AMD EPYC, Intel Xeon).", "r²SCAN+rVV10 search for saddles and their ends in our DFT code, with the learned potential PET-MAD choosing the steps (155 atoms): 4,161 s on 16 vCPUs (AMD EPYC).", "HSE06-D3(BJ) single point in our DFT code, with a search for lower electronic states (152 atoms): 15 s on one H200.", "ωB97M-V single point in our DFT code, with a search for lower electronic states (152 atoms): 22 s on one H200.", "rev-vdW-DF2 single points on 4 structures in our DFT code, with a search for lower electronic states (155 atoms): 691 s on 16 vCPUs (Intel Xeon).", "RPBE single points on 4 structures in our DFT code, with a search for lower electronic states (155 atoms): 246 s on 16 vCPUs (Intel Xeon).", "HSE06-D3(BJ) single points on 4 structures in our DFT code, with a search for lower electronic states (155 atoms): 54 s on one H100.", "ωB97M-V single points on 4 structures in our DFT code, with a search for lower electronic states (155 atoms): 112 s on one H100."]}